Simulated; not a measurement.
{"formula": "Ti5AlSb2", "space_group": "I4/mcm", "property": "Mössbauer parameters", "of": {"nucleus": "121Sb"}, "method": {"name": "r²SCAN", "program": "dft", "known_error": "In our tests its isomer shifts missed 16 measured ones by 0.5 mm/s on average, and its quadrupole couplings missed 83 measured ones of various elements, three of them Sb's, by 10% in the median."}, "notes": ["The parameters are for atoms at rest. Velocities are for the γ ray of 37.13 keV. The coupling is eQVzz, for the ground level's tabulated quadrupole moment Q of −543 mb (Stone, IAEA, INDC(NDS)-0833, 2021).", "The isomer shift is against InSb, from the density at the nucleus by a straight line that is fitted to the measured shifts of 16 sites. In our tests that line put InSb itself at +0.47 mm/s, and not at zero. How well it ranks similar crystals hasn't been tested.", "Spin–orbit coupling is left out, which can move the gradients at and beside Sb. In our tests it moved some heavy elements' by next to nothing, and Bi's in Bi₂Se₃ by over half.", "Where the asymmetry is near 1, the signs and Vzz's axis say little."], "values": {"sites": {"Sb": {"isomer_shift_mm_per_s": 2.25, "quadrupole_coupling_mm_per_s": -5.39, "Vzz_1e21_V_per_m2": 12.3, "asymmetry": 0.84, "Vzz_axis": "along c"}}}, "structure": {"cell": {"a": 10.457, "c": 5.208}, "sites": [["Ti", "4b", 0, 0.5, 0.25], ["Ti", "16k", 0.0758, 0.2182, 0], ["Al", "4a", 0, 0, 0.25], ["Sb", "8h", 0.1633, 0.6633, 0]], "relaxed_in": "r²SCAN", "starting_structure": "a calculated one from the Materials Cloud three-dimensional crystals database, as copied in the data set Massive Atomic Diversity"}, "ground_state": {"method": "r²SCAN", "program": "dft", "energy_above_hull_meV_per_atom": 0, "magnetic_order": "none"}, "notes_on_the_results": {"notes": ["By Löwdin's projections, Sb's valence shell holds 1.51 s and 3.86 p electrons, of which the p orbital along the axis of Vzz holds 1.26 electrons, and the two across it 1.30 each on average. These counts move charge from anions to cations, so they compare only between sites with like neighbours, and to about 0.03 electron. In our tests an imbalance of under 0.2 electron followed the gradient poorly. In a few test crystals an s electron was worth about −19 mm/s of shift, and a p electron +1."]}, "run_times": {"this_property": ["r²SCAN single point with electric field gradients (16 atoms, 648 k-points): 11 s on 16 vCPUs (AMD EPYC).", "r²SCAN single point with electric field gradients (16 atoms, 320 k-points): 21 s on 4 vCPUs (AMD EPYC).", "r²SCAN single point (16 atoms, 320 k-points): 29 s on 4 vCPUs (AMD EPYC).", "Together these used 6.3 vCPU-minutes."]}}